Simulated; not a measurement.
{"material": "amorphous Be₀.₉Ta₀.₁O₁.₁₅ on 4H-SiC", "family": "amorphous insulators on GaN and silicon carbide", "design": {"channel": "4H-SiC", "host": "Be", "guest": "Ta", "share": 0.1, "nitrogen": 0}, "what": "one periodic stack of amorphous Be₀.₉Ta₀.₁O₁.₁₅ and 4H-SiC(0001), with two interfaces", "formula": "Be54Ta6C120H24O81Si120", "method": "Quenched from the melt with the learned potential PET-MAD, and partly relaxed in r²SCAN with the channel's inner planes held. The barriers use this stack's line-up, HSE06 edges for the channel, and dielectric-dependent PBE0 edges for the vibrating glass. The channel is two mirrored halves, whose backs are capped with hydrogen and face each other across a gap.", "check_against_measurements": {"summary": "Barriers for holes were compared with 18 photoemission values from three groups, mostly of simple oxides on GaN. A change of insulator within one group's values was 0.63 eV off, against 1.03 eV for predicting no change, but among the metal oxides alone it was hardly better than predicting no change. Barriers for electrons failed the same check (1.6 eV off, no better than no change), and oxynitrides, the interface's own dipole and the other properties are unchecked.", "properties": {"barrier for holes": {"bar": "missed, with an error in a change of 0.63 eV, where 0.5 was allowed and predicting no change gives 1.03", "least_change_taken_as_resolved": "0.65 eV"}}, "failed": {"barrier for electrons": "an error in a change of 1.63 eV, against a bar of 0.50 and 1.60 for predicting no change"}}, "known_limit": "Against 12 measured cases on GaN and SiC, ten of this method's conduction edges were within about 0.8 eV, as often high as low. MgO's was about 3 eV too low, and that of an oxide of Al and Ti 1.5 eV too high. So a change in the barrier for electrons between insulators was no better than predicting none.", "caveats": ["By our own rule, a cell is partly crystallised if its cations' strongest Bragg peak is over half a perfect crystal's. Glassy ones have 0.15 to 0.4 of it, and some lie between.", "The hybrid's gaps of these glasses can miss those of real films by about 2 eV either way. Silica's is 9.9 eV against a measured 8.9 (Afanas'ev and Stesmans, 2000), and MgO's barriers on GaN are 2.3 eV for holes and 0.1 for electrons, against a measured 1.2 and 2.8 (Supardan and colleagues, 2019)."], "quench_ps": 14.4, "partly_crystallised": false, "strongest_bragg_peak_of_the_cations": 0.144, "barriers_ev": {"electrons": 1.593, "holes": 2.853}, "r2scan_gap_at_one_k_point_ev": 2.815, "largest_force_left_ev_angstrom": 0.125, "structure_from_learned_potential": {"lattice_angstrom": [[9.228, 5.328, 0.0], [-9.228, 5.328, 0.0], [0.0, 0.0, 43.46]], "sites_fractional": [["Si", 0.9988, 0.5069, 0.6307], ["Si", 0.1676, 0.8363, 0.6298], ["Si", 0.9975, 0.0078, 0.6301], ["Si", 0.1669, 0.3393, 0.6302], ["Si", 0.3332, 0.674, 0.6316], ["Si", 0.3226, 0.1653, 0.6319], ["Si", 0.4995, 0.5047, 0.6299], ["Si", 0.6688, 0.8367, 0.6298], ["Si", 0.4981, 0.002, 0.6296], ["Si", 0.6641, 0.3395, 0.6319], ["Si", 0.8403, 0.6738, 0.6328], ["Si", 0.8269, 0.1697, 0.6329], ["C", 0.1653, 0.6691, 0.6155], ["C", 0.3322, 0.0038, 0.6162], ["C", 0.1638, 0.1713, 0.6155], ["C", 0.3333, 0.5062, 0.6161], ["C", 0.5017, 0.8368, 0.6158], ["C", 0.4951, 0.3327, 0.6176], ["C", 0.67, 0.6693, 0.617], ["C", 0.8315, 0.0068, 0.6162], ["C", 0.6646, 0.1719, 0.6172], ["C", 0.8302, 0.5031, 0.6164], ["C", 0.0015, 0.8405, 0.6165], ["C", 0.9961, 0.3354, 0.618], ["Si", 0.1663, 0.6667, 0.5726], ["Si", 0.3329, 0.0007, 0.5727], ["Si", 0.1663, 0.1673, 0.5725], ["Si", 0.3332, 0.5014, 0.5728], ["Si", 0.5002, 0.8336, 0.5726], ["Si", 0.4991, 0.3327, 0.5733], ["Si", 0.6676, 0.6669, 0.5731], ["Si", 0.8331, 0.0018, 0.5727], ["Si", 0.6668, 0.1678, 0.5731], ["Si", 0.8325, 0.5006, 0.573], ["Si", 0.0, 0.8343, 0.573], ["Si", 0.9989, 0.3332, 0.5734], ["C", 0.1667, 0.5, 0.5583], ["C", 0.3333, 0.8333, 0.5583], ["C", 0.1667, 1.0, 0.5583], ["C", 0.3333, 0.3333, 0.5583], ["C", 0.5, 0.6667, 0.5583], ["C", 0.5, 0.1667, 0.5583], ["C", 0.6667, 0.5, 0.5583], ["C", 0.8333, 0.8333, 0.5583], ["C", 0.6667, 1.0, 0.5583], ["C", 0.8333, 0.3333, 0.5583], ["C", 0.0, 0.6667, 0.5583], ["C", 0.0, 0.1667, 0.5583], ["Si", 0.1667, 0.5, 0.5147], ["Si", 0.3333, 0.8333, 0.5147], ["Si", 0.1667, 1.0, 0.5147], ["Si", 0.3333, 0.3333, 0.5147], ["Si", 0.5, 0.6667, 0.5147], ["Si", 0.5, 0.1667, 0.5147], ["Si", 0.6667, 0.5, 0.5147], ["Si", 0.8333, 0.8333, 0.5147], ["Si", 0.6667, 1.0, 0.5147], ["Si", 0.8333, 0.3333, 0.5147], ["Si", 0.0, 0.6667, 0.5147], ["Si", 0.0, 0.1667, 0.5147], ["C", 0.1667, 0.6667, 0.5002], ["C", 0.3333, 0.0, 0.5002], ["C", 0.1667, 0.1667, 0.5002], ["C", 0.3333, 0.5, 0.5002], ["C", 0.5, 0.8333, 0.5002], ["C", 0.5, 0.3333, 0.5002], ["C", 0.6667, 0.6667, 0.5002], ["C", 0.8333, 0.0, 0.5002], ["C", 0.6667, 0.1667, 0.5002], ["C", 0.8333, 0.5, 0.5002], ["C", 0.0, 0.8333, 0.5002], ["C", 0.0, 0.3333, 0.5002], ["Si", 0.1667, 0.6667, 0.4567], ["Si", 0.3333, 0.0, 0.4567], ["Si", 0.1667, 0.1667, 0.4567], ["Si", 0.3333, 0.5, 0.4567], ["Si", 0.5, 0.8333, 0.4567], ["Si", 0.5, 0.3333, 0.4567], ["Si", 0.6667, 0.6667, 0.4567], ["Si", 0.8333, 0.0, 0.4567], ["Si", 0.6667, 0.1667, 0.4567], ["Si", 0.8333, 0.5, 0.4567], ["Si", 0.0, 0.8333, 0.4567], ["Si", 0.0, 0.3333, 0.4567], ["C", 1.0, 0.5, 0.4424], ["C", 0.1667, 0.8333, 0.4424], ["C", 0.0, 0.0, 0.4424], ["C", 0.1667, 0.3333, 0.4424], ["C", 0.3333, 0.6667, 0.4424], ["C", 0.3333, 0.1667, 0.4424], ["C", 0.5, 0.5, 0.4424], ["C", 0.6667, 0.8333, 0.4424], ["C", 0.5, 1.0, 0.4424], ["C", 0.6667, 0.3333, 0.4424], ["C", 0.8333, 0.6667, 0.4424], ["C", 0.8333, 0.1667, 0.4424], ["Si", 1.0, 0.5, 0.3988], ["Si", 0.1667, 0.8333, 0.3988], ["Si", 0.0, 0.0, 0.3988], ["Si", 0.1667, 0.3333, 0.3988], ["Si", 0.3333, 0.6667, 0.3988], ["Si", 0.3333, 0.1667, 0.3988], ["Si", 0.5, 0.5, 0.3988], ["Si", 0.6667, 0.8333, 0.3988], ["Si", 0.5, 1.0, 0.3988], ["Si", 0.6667, 0.3333, 0.3988], ["Si", 0.8333, 0.6667, 0.3988], ["Si", 0.8333, 0.1667, 0.3988], ["C", 0.1667, 0.6667, 0.3843], ["C", 0.3333, 0.0, 0.3843], ["C", 0.1667, 0.1667, 0.3843], ["C", 0.3333, 0.5, 0.3843], ["C", 0.5, 0.8333, 0.3843], ["C", 0.5, 0.3333, 0.3843], ["C", 0.6667, 0.6667, 0.3843], ["C", 0.8333, 0.0, 0.3843], ["C", 0.6667, 0.1667, 0.3843], ["C", 0.8333, 0.5, 0.3843], ["C", 0.0, 0.8333, 0.3843], ["C", 0.0, 0.3333, 0.3843], ["H", 0.1667, 0.6667, 0.3597], ["H", 0.3333, 0.0, 0.3597], ["H", 0.1667, 0.1667, 0.3597], ["H", 0.3333, 0.5, 0.3597], ["H", 0.5, 0.8333, 0.3597], ["H", 0.5, 0.3333, 0.3597], ["H", 0.6667, 0.6667, 0.3597], ["H", 0.8333, 0.0, 0.3597], ["H", 0.6667, 0.1667, 0.3597], ["H", 0.8333, 0.5, 0.3597], ["H", 0.0, 0.8333, 0.3597], ["H", 0.0, 0.3333, 0.3597], ["Si", 0.0047, 0.501, 0.0004], ["Si", 0.1625, 0.8334, 0.9994], ["Si", 0.0007, 0.0016, 0.0012], ["Si", 0.1667, 0.3333, 0.0007], ["Si", 0.3407, 0.672, 0.9985], ["Si", 0.333, 0.1687, 0.0021], ["Si", 0.4995, 0.5013, 0.9999], ["Si", 0.668, 0.8264, 0.9993], ["Si", 0.4956, 0.9978, 0.9987], ["Si", 0.6621, 0.3314, 1.0], ["Si", 0.8349, 0.6649, 0.0028], ["Si", 0.8244, 0.1632, 0.9958], ["C", 0.1713, 0.67, 0.0138], ["C", 0.3304, 0.9992, 0.0141], ["C", 0.1666, 0.1677, 0.016], ["C", 0.3322, 0.502, 0.0141], ["C", 0.5046, 0.8355, 0.0139], ["C", 0.4994, 0.3349, 0.015], ["C", 0.6674, 0.6639, 0.0158], ["C", 0.8309, 1.0, 0.0124], ["C", 0.6632, 0.1651, 0.0132], ["C", 0.8338, 0.4962, 0.0144], ["C", 0.9995, 0.8345, 0.0157], ["C", 0.9957, 0.329, 0.0126], ["Si", 0.1682, 0.6675, 0.0575], ["Si", 0.3326, 0.9993, 0.0578], ["Si", 0.1667, 0.1668, 0.0586], ["Si", 0.3331, 0.5008, 0.0577], ["Si", 0.5009, 0.8338, 0.0575], ["Si", 0.5001, 0.334, 0.0582], ["Si", 0.6665, 0.6663, 0.0584], ["Si", 0.8323, 0.0003, 0.0571], ["Si", 0.6664, 0.1661, 0.0572], ["Si", 0.8332, 0.4988, 0.058], ["Si", 0.0003, 0.8339, 0.0585], ["Si", 0.9984, 0.3319, 0.0572], ["C", 0.1667, 0.5, 0.0723], ["C", 0.3333, 0.8333, 0.0723], ["C", 0.1667, 1.0, 0.0723], ["C", 0.3333, 0.3333, 0.0723], ["C", 0.5, 0.6667, 0.0723], ["C", 0.5, 0.1667, 0.0723], ["C", 0.6667, 0.5, 0.0723], ["C", 0.8333, 0.8333, 0.0723], ["C", 0.6667, 1.0, 0.0723], ["C", 0.8333, 0.3333, 0.0723], ["C", 0.0, 0.6667, 0.0723], ["C", 0.0, 0.1667, 0.0723], ["Si", 0.1667, 0.5, 0.1159], ["Si", 0.3333, 0.8333, 0.1159], ["Si", 0.1667, 1.0, 0.1159], ["Si", 0.3333, 0.3333, 0.1159], ["Si", 0.5, 0.6667, 0.1159], ["Si", 0.5, 0.1667, 0.1159], ["Si", 0.6667, 0.5, 0.1159], ["Si", 0.8333, 0.8333, 0.1159], ["Si", 0.6667, 1.0, 0.1159], ["Si", 0.8333, 0.3333, 0.1159], ["Si", 0.0, 0.6667, 0.1159], ["Si", 0.0, 0.1667, 0.1159], ["C", 0.1667, 0.6667, 0.1304], ["C", 0.3333, 0.0, 0.1304], ["C", 0.1667, 0.1667, 0.1304], ["C", 0.3333, 0.5, 0.1304], ["C", 0.5, 0.8333, 0.1304], ["C", 0.5, 0.3333, 0.1304], ["C", 0.6667, 0.6667, 0.1304], ["C", 0.8333, 0.0, 0.1304], ["C", 0.6667, 0.1667, 0.1304], ["C", 0.8333, 0.5, 0.1304], ["C", 0.0, 0.8333, 0.1304], ["C", 0.0, 0.3333, 0.1304], ["Si", 0.1667, 0.6667, 0.1738], ["Si", 0.3333, 0.0, 0.1738], ["Si", 0.1667, 0.1667, 0.1738], ["Si", 0.3333, 0.5, 0.1738], ["Si", 0.5, 0.8333, 0.1738], ["Si", 0.5, 0.3333, 0.1738], ["Si", 0.6667, 0.6667, 0.1738], ["Si", 0.8333, 0.0, 0.1738], ["Si", 0.6667, 0.1667, 0.1738], ["Si", 0.8333, 0.5, 0.1738], ["Si", 0.0, 0.8333, 0.1738], ["Si", 0.0, 0.3333, 0.1738], ["C", 1.0, 0.5, 0.1882], ["C", 0.1667, 0.8333, 0.1882], ["C", 0.0, 0.0, 0.1882], ["C", 0.1667, 0.3333, 0.1882], ["C", 0.3333, 0.6667, 0.1882], ["C", 0.3333, 0.1667, 0.1882], ["C", 0.5, 0.5, 0.1882], ["C", 0.6667, 0.8333, 0.1882], ["C", 0.5, 1.0, 0.1882], ["C", 0.6667, 0.3333, 0.1882], ["C", 0.8333, 0.6667, 0.1882], ["C", 0.8333, 0.1667, 0.1882], ["Si", 1.0, 0.5, 0.2317], ["Si", 0.1667, 0.8333, 0.2317], ["Si", 0.0, 0.0, 0.2317], ["Si", 0.1667, 0.3333, 0.2317], ["Si", 0.3333, 0.6667, 0.2317], ["Si", 0.3333, 0.1667, 0.2317], ["Si", 0.5, 0.5, 0.2317], ["Si", 0.6667, 0.8333, 0.2317], ["Si", 0.5, 1.0, 0.2317], ["Si", 0.6667, 0.3333, 0.2317], ["Si", 0.8333, 0.6667, 0.2317], ["Si", 0.8333, 0.1667, 0.2317], ["C", 0.1667, 0.6667, 0.2463], ["C", 0.3333, 0.0, 0.2463], ["C", 0.1667, 0.1667, 0.2463], ["C", 0.3333, 0.5, 0.2463], ["C", 0.5, 0.8333, 0.2463], ["C", 0.5, 0.3333, 0.2463], ["C", 0.6667, 0.6667, 0.2463], ["C", 0.8333, 0.0, 0.2463], ["C", 0.6667, 0.1667, 0.2463], ["C", 0.8333, 0.5, 0.2463], ["C", 0.0, 0.8333, 0.2463], ["C", 0.0, 0.3333, 0.2463], ["H", 0.1667, 0.6667, 0.2709], ["H", 0.3333, 0.0, 0.2709], ["H", 0.1667, 0.1667, 0.2709], ["H", 0.3333, 0.5, 0.2709], ["H", 0.5, 0.8333, 0.2709], ["H", 0.5, 0.3333, 0.2709], ["H", 0.6667, 0.6667, 0.2709], ["H", 0.8333, 0.0, 0.2709], ["H", 0.6667, 0.1667, 0.2709], ["H", 0.8333, 0.5, 0.2709], ["H", 0.0, 0.8333, 0.2709], ["H", 0.0, 0.3333, 0.2709], ["Be", 0.7204, 0.1535, 0.8407], ["O", 0.1797, 0.3483, 0.6679], ["Ta", 0.7226, 0.0713, 0.9159], ["O", 0.289, 0.0471, 0.7507], ["O", 0.7534, 0.2682, 0.7677], ["Ta", 0.4871, 0.2337, 0.9311], ["O", 0.511, 0.9971, 0.7631], ["O", 0.3773, 0.6934, 0.9608], ["Be", 0.8391, 0.4096, 0.749], ["O", 0.5884, 0.0435, 0.8241], ["Be", 0.5002, 0.954, 0.7971], ["Be", 0.241, 0.8624, 0.8349], ["O", 0.892, 0.9654, 0.8252], ["Be", 0.1624, 0.0615, 0.896], ["Ta", 0.1906, 0.3363, 0.7913], ["Be", 0.4955, 0.6474, 0.9469], ["Be", 0.4648, 0.4537, 0.7778], ["O", 0.1271, 0.048, 0.8613], ["O", 0.637, 0.7441, 0.8061], ["O", 0.015, 0.8544, 0.7754], ["O", 0.8006, 0.1624, 0.672], ["O", 0.6253, 0.8598, 0.8589], ["Be", 0.4886, 0.7123, 0.7923], ["Be", 0.339, 0.6084, 0.7503], ["O", 0.1866, 0.4756, 0.8299], ["Be", 0.1946, 0.9693, 0.7799], ["O", 0.8511, 0.0073, 0.9137], ["Be", 0.618, 0.6955, 0.747], ["O", 0.4957, 0.6296, 0.9094], ["O", 0.7632, 0.6947, 0.9136], ["Be", 0.5325, 0.7713, 0.8878], ["O", 0.2098, 0.6409, 0.7527], ["Be", 0.1356, 0.0827, 0.6903], ["O", 0.695, 0.8451, 0.6669], ["O", 0.2447, 0.2662, 0.8266], ["Be", 0.8006, 0.6298, 0.8464], ["Be", 0.4176, 0.0751, 0.8803], ["O", 0.0533, 0.1278, 0.7759], ["O", 0.645, 0.5556, 0.8639], ["O", 0.8584, 0.3733, 0.7153], ["Be", 0.3238, 0.208, 0.7404], ["O", 0.6095, 0.5657, 0.7633], ["O", 0.8486, 0.6671, 0.9651], ["O", 0.3546, 0.8621, 0.7182], ["O", 0.1795, 0.4734, 0.9155], ["O", 0.2788, 0.8141, 0.918], ["O", 0.2914, 0.1582, 0.6693], ["O", 0.0443, 0.9027, 0.9134], ["Be", 0.612, 0.0628, 0.692], ["O", 0.5498, 0.8905, 0.9145], ["Be", 0.9147, 0.7611, 0.8985], ["Be", 0.9872, 0.0094, 0.9276], ["Be", 0.8727, 0.294, 0.7913], ["O", 0.3285, 0.3054, 0.7686], ["O", 0.9941, 0.0231, 0.668], ["Be", 0.5097, 0.8785, 0.7363], ["O", 0.4758, 0.9903, 0.9616], ["O", 0.1947, 0.2068, 0.7183], ["Be", 0.0035, 0.0769, 0.8508], ["O", 0.1373, 0.1745, 0.9183], ["Be", 0.0179, 0.8476, 0.7372], ["Be", 0.297, 0.662, 0.8349], ["Be", 0.9612, 0.5779, 0.8828], ["O", 0.9344, 0.5513, 0.7688], ["O", 0.9222, 0.1447, 0.7212], ["Be", 0.5137, 0.8994, 0.8432], ["Be", 0.1889, 0.8896, 0.9272], ["Be", 0.6641, 0.6141, 0.7982], ["O", 0.5614, 0.1488, 0.7175], ["Ta", 0.8137, 0.9451, 0.7013], ["O", 0.6327, 0.3176, 0.9623], ["O", 0.1778, 0.831, 0.6677], ["O", 0.5025, 0.7472, 0.7542], ["Be", 0.969, 0.9759, 0.7938], ["Be", 0.7218, 0.8584, 0.8312], ["Be", 0.3398, 0.84, 0.6807], ["Be", 0.0446, 0.1223, 0.7373], ["O", 0.5016, 0.5162, 0.963], ["O", 0.1632, 0.6952, 0.8327], ["Be", 0.0704, 0.5349, 0.7675], ["O", 0.8546, 0.2665, 0.8248], ["O", 0.0286, 0.2282, 0.8605], ["Be", 0.4119, 0.848, 0.9399], ["Be", 0.0769, 0.5316, 0.84], ["O", 0.0227, 0.0233, 0.964], ["Be", 0.1986, 0.7431, 0.7299], ["O", 0.0014, 0.6112, 0.9165], ["O", 0.2419, 0.9823, 0.8137], ["O", 0.7979, 0.1562, 0.9575], ["O", 0.6697, 0.7928, 0.9619], ["O", 0.0597, 0.7467, 0.7203], ["Be", 0.2521, 0.1045, 0.8376], ["Be", 0.3272, 0.5485, 0.8944], ["Be", 0.0872, 0.5368, 0.9291], ["O", 0.3539, 0.5331, 0.7834], ["Be", 0.8403, 0.4351, 0.6847], ["O", 0.9862, 0.5157, 0.668], ["Ta", 0.4649, 0.3897, 0.8532], ["O", 0.3102, 0.0706, 0.9088], ["O", 0.1678, 0.3134, 0.9635], ["Be", 0.7547, 0.7185, 0.9473], ["O", 0.3365, 0.7006, 0.668], ["O", 0.0378, 0.3776, 0.7773], ["O", 0.0099, 0.9686, 0.72], ["O", 0.4911, 0.4998, 0.6675], ["O", 0.0173, 0.5217, 0.9632], ["O", 0.9254, 0.6886, 0.8686], ["Be", 0.6152, 0.5771, 0.9007], ["Be", 0.8831, 0.2468, 0.7041], ["Be", 0.9227, 0.6741, 0.7862], ["O", 0.645, 0.9662, 0.7141], ["O", 0.337, 0.5149, 0.7223], ["O", 0.7714, 0.1675, 0.8766], ["O", 0.4219, 0.7918, 0.8129], ["O", 0.7503, 0.7953, 0.7285], ["O", 0.6736, 0.3495, 0.6711], ["O", 0.9729, 0.4591, 0.866], ["Be", 0.1724, 0.1683, 0.9536], ["O", 0.3249, 0.1778, 0.9637], ["Be", 0.0257, 0.7243, 0.6846], ["O", 0.3252, 0.4229, 0.8727], ["Be", 0.3172, 0.7996, 0.8857], ["Be", 0.1564, 0.3291, 0.9275], ["Be", 0.5577, 0.2757, 0.6999], ["Be", 0.9236, 0.2915, 0.8594], ["Be", 0.1813, 0.3475, 0.8523], ["O", 0.3677, 0.9248, 0.8618], ["Ta", 0.3381, 0.388, 0.6956], ["O", 0.8746, 0.6852, 0.6697], ["Be", 0.9878, 0.6555, 0.9502], ["O", 0.4593, 0.319, 0.7166], ["O", 0.4875, 0.9924, 0.6674], ["O", 0.5192, 0.3872, 0.9064], ["O", 0.8111, 0.6363, 0.8115], ["Be", 0.6311, 0.1481, 0.7505], ["O", 0.5186, 0.4498, 0.8129], ["O", 0.1346, 0.8181, 0.9622], ["O", 0.5656, 0.1492, 0.9059], ["O", 0.4181, 0.1931, 0.8552], ["Be", 0.4023, 0.0127, 0.736], ["O", 0.3514, 0.6839, 0.8724]]}, "structure_after_r2scan": {"lattice_angstrom": [[9.228, 5.328, 0.0], [-9.228, 5.328, 0.0], [0.0, 0.0, 43.46]], "sites_fractional": [["Si", 0.9992, 0.5055, 0.6307], ["Si", 0.1682, 0.8337, 0.6297], ["Si", 0.9978, 0.0036, 0.6295], ["Si", 0.1671, 0.3359, 0.6302], ["Si", 0.333, 0.6699, 0.6311], ["Si", 0.3232, 0.162, 0.631], ["Si", 0.4997, 0.5012, 0.6298], ["Si", 0.6681, 0.8331, 0.6291], ["Si", 0.4982, 0.9982, 0.6295], ["Si", 0.665, 0.3355, 0.6317], ["Si", 0.8402, 0.672, 0.6326], ["Si", 0.8273, 0.1652, 0.6325], ["C", 0.1653, 0.6664, 0.6153], ["C", 0.333, 0.001, 0.616], ["C", 0.1637, 0.1686, 0.6152], ["C", 0.3334, 0.5028, 0.6161], ["C", 0.5014, 0.8339, 0.6155], ["C", 0.4963, 0.3303, 0.6176], ["C", 0.6692, 0.6661, 0.6168], ["C", 0.8319, 0.0034, 0.6159], ["C", 0.6647, 0.1684, 0.6172], ["C", 0.8304, 0.5006, 0.6165], ["C", 0.0022, 0.8379, 0.6162], ["C", 0.9967, 0.3338, 0.6184], ["Si", 0.1662, 0.6662, 0.5725], ["Si", 0.333, 0.0002, 0.5726], ["Si", 0.1662, 0.1668, 0.5723], ["Si", 0.3333, 0.5008, 0.5728], ["Si", 0.5001, 0.833, 0.5725], ["Si", 0.4994, 0.3322, 0.5732], ["Si", 0.6675, 0.6662, 0.573], ["Si", 0.8332, 0.0013, 0.5726], ["Si", 0.6666, 0.1671, 0.5731], ["Si", 0.8324, 0.5002, 0.5731], ["Si", 0.0003, 0.8339, 0.5728], ["Si", 0.999, 0.333, 0.5735], ["C", 0.1667, 0.5, 0.5583], ["C", 0.3333, 0.8333, 0.5583], ["C", 0.1667, 1.0, 0.5583], ["C", 0.3333, 0.3333, 0.5583], ["C", 0.5, 0.6667, 0.5583], ["C", 0.5, 0.1667, 0.5583], ["C", 0.6667, 0.5, 0.5583], ["C", 0.8333, 0.8333, 0.5583], ["C", 0.6667, 1.0, 0.5583], ["C", 0.8333, 0.3333, 0.5583], ["C", 0.0, 0.6667, 0.5583], ["C", 0.0, 0.1667, 0.5583], ["Si", 0.1667, 0.5, 0.5147], ["Si", 0.3333, 0.8333, 0.5147], ["Si", 0.1667, 1.0, 0.5147], ["Si", 0.3333, 0.3333, 0.5147], ["Si", 0.5, 0.6667, 0.5147], ["Si", 0.5, 0.1667, 0.5147], ["Si", 0.6667, 0.5, 0.5147], ["Si", 0.8333, 0.8333, 0.5147], ["Si", 0.6667, 1.0, 0.5147], ["Si", 0.8333, 0.3333, 0.5147], ["Si", 0.0, 0.6667, 0.5147], ["Si", 0.0, 0.1667, 0.5147], ["C", 0.1667, 0.6667, 0.5002], ["C", 0.3333, 0.0, 0.5002], ["C", 0.1667, 0.1667, 0.5002], ["C", 0.3333, 0.5, 0.5002], ["C", 0.5, 0.8333, 0.5002], ["C", 0.5, 0.3333, 0.5002], ["C", 0.6667, 0.6667, 0.5002], ["C", 0.8333, 0.0, 0.5002], ["C", 0.6667, 0.1667, 0.5002], ["C", 0.8333, 0.5, 0.5002], ["C", 0.0, 0.8333, 0.5002], ["C", 0.0, 0.3333, 0.5002], ["Si", 0.1667, 0.6667, 0.4567], ["Si", 0.3333, 0.0, 0.4567], ["Si", 0.1667, 0.1667, 0.4567], ["Si", 0.3333, 0.5, 0.4567], ["Si", 0.5, 0.8333, 0.4567], ["Si", 0.5, 0.3333, 0.4567], ["Si", 0.6667, 0.6667, 0.4567], ["Si", 0.8333, 0.0, 0.4567], ["Si", 0.6667, 0.1667, 0.4567], ["Si", 0.8333, 0.5, 0.4567], ["Si", 0.0, 0.8333, 0.4567], ["Si", 0.0, 0.3333, 0.4567], ["C", 1.0, 0.5, 0.4424], ["C", 0.1667, 0.8333, 0.4424], ["C", 0.0, 0.0, 0.4424], ["C", 0.1667, 0.3333, 0.4424], ["C", 0.3333, 0.6667, 0.4424], ["C", 0.3333, 0.1667, 0.4424], ["C", 0.5, 0.5, 0.4424], ["C", 0.6667, 0.8333, 0.4424], ["C", 0.5, 1.0, 0.4424], ["C", 0.6667, 0.3333, 0.4424], ["C", 0.8333, 0.6667, 0.4424], ["C", 0.8333, 0.1667, 0.4424], ["Si", 1.0, 0.5, 0.3988], ["Si", 0.1667, 0.8333, 0.3988], ["Si", 0.0, 0.0, 0.3988], ["Si", 0.1667, 0.3333, 0.3988], ["Si", 0.3333, 0.6667, 0.3988], ["Si", 0.3333, 0.1667, 0.3988], ["Si", 0.5, 0.5, 0.3988], ["Si", 0.6667, 0.8333, 0.3988], ["Si", 0.5, 1.0, 0.3988], ["Si", 0.6667, 0.3333, 0.3988], ["Si", 0.8333, 0.6667, 0.3988], ["Si", 0.8333, 0.1667, 0.3988], ["C", 0.1667, 0.6667, 0.3843], ["C", 0.3333, 0.0, 0.3843], ["C", 0.1667, 0.1667, 0.3843], ["C", 0.3333, 0.5, 0.3843], ["C", 0.5, 0.8333, 0.3843], ["C", 0.5, 0.3333, 0.3843], ["C", 0.6667, 0.6667, 0.3843], ["C", 0.8333, 0.0, 0.3843], ["C", 0.6667, 0.1667, 0.3843], ["C", 0.8333, 0.5, 0.3843], ["C", 0.0, 0.8333, 0.3843], ["C", 0.0, 0.3333, 0.3843], ["H", 0.1667, 0.6667, 0.3597], ["H", 0.3333, 0.0, 0.3597], ["H", 0.1667, 0.1667, 0.3597], ["H", 0.3333, 0.5, 0.3597], ["H", 0.5, 0.8333, 0.3597], ["H", 0.5, 0.3333, 0.3597], ["H", 0.6667, 0.6667, 0.3597], ["H", 0.8333, 0.0, 0.3597], ["H", 0.6667, 0.1667, 0.3597], ["H", 0.8333, 0.5, 0.3597], ["H", 0.0, 0.8333, 0.3597], ["H", 0.0, 0.3333, 0.3597], ["Si", 0.0059, 0.4998, 0.0003], ["Si", 0.1633, 0.8315, 0.9994], ["Si", 0.0016, 0.0, 0.0012], ["Si", 0.1675, 0.332, 0.0006], ["Si", 0.3417, 0.67, 0.9987], ["Si", 0.3339, 0.1672, 0.0022], ["Si", 0.5005, 0.4992, 0.9999], ["Si", 0.6694, 0.825, 0.9992], ["Si", 0.4975, 0.9959, 0.9987], ["Si", 0.6631, 0.3298, 0.0001], ["Si", 0.8361, 0.6637, 0.0025], ["Si", 0.8265, 0.1625, 0.9964], ["C", 0.1722, 0.6685, 0.0138], ["C", 0.3319, 0.9979, 0.0138], ["C", 0.1675, 0.1665, 0.0158], ["C", 0.3332, 0.5002, 0.014], ["C", 0.5056, 0.8339, 0.0138], ["C", 0.5003, 0.3334, 0.015], ["C", 0.6684, 0.6624, 0.0156], ["C", 0.8321, 0.9987, 0.0125], ["C", 0.6644, 0.1638, 0.0133], ["C", 0.8348, 0.4951, 0.0141], ["C", 0.0003, 0.8332, 0.0155], ["C", 0.9972, 0.3284, 0.0127], ["Si", 0.1684, 0.6674, 0.0575], ["Si", 0.3327, 0.9991, 0.0577], ["Si", 0.1669, 0.1667, 0.0586], ["Si", 0.3332, 0.5004, 0.0576], ["Si", 0.5013, 0.8336, 0.0574], ["Si", 0.5002, 0.3338, 0.0582], ["Si", 0.6667, 0.666, 0.0583], ["Si", 0.8324, 0.9998, 0.0571], ["Si", 0.6664, 0.1658, 0.0573], ["Si", 0.8332, 0.4985, 0.0579], ["Si", 0.0003, 0.8337, 0.0584], ["Si", 0.9987, 0.3318, 0.0572], ["C", 0.1667, 0.5, 0.0723], ["C", 0.3333, 0.8333, 0.0723], ["C", 0.1667, 1.0, 0.0723], ["C", 0.3333, 0.3333, 0.0723], ["C", 0.5, 0.6667, 0.0723], ["C", 0.5, 0.1667, 0.0723], ["C", 0.6667, 0.5, 0.0723], ["C", 0.8333, 0.8333, 0.0723], ["C", 0.6667, 1.0, 0.0723], ["C", 0.8333, 0.3333, 0.0723], ["C", 0.0, 0.6667, 0.0723], ["C", 0.0, 0.1667, 0.0723], ["Si", 0.1667, 0.5, 0.1159], ["Si", 0.3333, 0.8333, 0.1159], ["Si", 0.1667, 1.0, 0.1159], ["Si", 0.3333, 0.3333, 0.1159], ["Si", 0.5, 0.6667, 0.1159], ["Si", 0.5, 0.1667, 0.1159], ["Si", 0.6667, 0.5, 0.1159], ["Si", 0.8333, 0.8333, 0.1159], ["Si", 0.6667, 1.0, 0.1159], ["Si", 0.8333, 0.3333, 0.1159], ["Si", 0.0, 0.6667, 0.1159], ["Si", 0.0, 0.1667, 0.1159], ["C", 0.1667, 0.6667, 0.1304], ["C", 0.3333, 0.0, 0.1304], ["C", 0.1667, 0.1667, 0.1304], ["C", 0.3333, 0.5, 0.1304], ["C", 0.5, 0.8333, 0.1304], ["C", 0.5, 0.3333, 0.1304], ["C", 0.6667, 0.6667, 0.1304], ["C", 0.8333, 0.0, 0.1304], ["C", 0.6667, 0.1667, 0.1304], ["C", 0.8333, 0.5, 0.1304], ["C", 0.0, 0.8333, 0.1304], ["C", 0.0, 0.3333, 0.1304], ["Si", 0.1667, 0.6667, 0.1738], ["Si", 0.3333, 0.0, 0.1738], ["Si", 0.1667, 0.1667, 0.1738], ["Si", 0.3333, 0.5, 0.1738], ["Si", 0.5, 0.8333, 0.1738], ["Si", 0.5, 0.3333, 0.1738], ["Si", 0.6667, 0.6667, 0.1738], ["Si", 0.8333, 0.0, 0.1738], ["Si", 0.6667, 0.1667, 0.1738], ["Si", 0.8333, 0.5, 0.1738], ["Si", 0.0, 0.8333, 0.1738], ["Si", 0.0, 0.3333, 0.1738], ["C", 1.0, 0.5, 0.1882], ["C", 0.1667, 0.8333, 0.1882], ["C", 0.0, 0.0, 0.1882], ["C", 0.1667, 0.3333, 0.1882], ["C", 0.3333, 0.6667, 0.1882], ["C", 0.3333, 0.1667, 0.1882], ["C", 0.5, 0.5, 0.1882], ["C", 0.6667, 0.8333, 0.1882], ["C", 0.5, 1.0, 0.1882], ["C", 0.6667, 0.3333, 0.1882], ["C", 0.8333, 0.6667, 0.1882], ["C", 0.8333, 0.1667, 0.1882], ["Si", 1.0, 0.5, 0.2317], ["Si", 0.1667, 0.8333, 0.2317], ["Si", 0.0, 0.0, 0.2317], ["Si", 0.1667, 0.3333, 0.2317], ["Si", 0.3333, 0.6667, 0.2317], ["Si", 0.3333, 0.1667, 0.2317], ["Si", 0.5, 0.5, 0.2317], ["Si", 0.6667, 0.8333, 0.2317], ["Si", 0.5, 1.0, 0.2317], ["Si", 0.6667, 0.3333, 0.2317], ["Si", 0.8333, 0.6667, 0.2317], ["Si", 0.8333, 0.1667, 0.2317], ["C", 0.1667, 0.6667, 0.2463], ["C", 0.3333, 0.0, 0.2463], ["C", 0.1667, 0.1667, 0.2463], ["C", 0.3333, 0.5, 0.2463], ["C", 0.5, 0.8333, 0.2463], ["C", 0.5, 0.3333, 0.2463], ["C", 0.6667, 0.6667, 0.2463], ["C", 0.8333, 0.0, 0.2463], ["C", 0.6667, 0.1667, 0.2463], ["C", 0.8333, 0.5, 0.2463], ["C", 0.0, 0.8333, 0.2463], ["C", 0.0, 0.3333, 0.2463], ["H", 0.1667, 0.6667, 0.2709], ["H", 0.3333, 0.0, 0.2709], ["H", 0.1667, 0.1667, 0.2709], ["H", 0.3333, 0.5, 0.2709], ["H", 0.5, 0.8333, 0.2709], ["H", 0.5, 0.3333, 0.2709], ["H", 0.6667, 0.6667, 0.2709], ["H", 0.8333, 0.0, 0.2709], ["H", 0.6667, 0.1667, 0.2709], ["H", 0.8333, 0.5, 0.2709], ["H", 0.0, 0.8333, 0.2709], ["H", 0.0, 0.3333, 0.2709], ["Be", 0.7121, 0.1317, 0.8422], ["O", 0.1802, 0.3398, 0.6679], ["Ta", 0.7223, 0.0668, 0.9173], ["O", 0.2905, 0.0294, 0.7499], ["O", 0.7551, 0.2469, 0.7669], ["Ta", 0.4883, 0.229, 0.9314], ["O", 0.5118, 0.9767, 0.7638], ["O", 0.379, 0.6891, 0.9608], ["Be", 0.8416, 0.3892, 0.7485], ["O", 0.5803, 0.0104, 0.8271], ["Be", 0.4969, 0.9336, 0.7981], ["Be", 0.2231, 0.8511, 0.8357], ["O", 0.9011, 0.9502, 0.8244], ["Be", 0.1614, 0.0552, 0.8967], ["Ta", 0.1918, 0.3155, 0.7902], ["Be", 0.494, 0.6403, 0.947], ["Be", 0.467, 0.4333, 0.7775], ["O", 0.1295, 0.0433, 0.862], ["O", 0.6461, 0.729, 0.8043], ["O", 0.0155, 0.8325, 0.7741], ["O", 0.8015, 0.1542, 0.6715], ["O", 0.6393, 0.8305, 0.8584], ["Be", 0.4948, 0.6912, 0.7908], ["Be", 0.3406, 0.5878, 0.75], ["O", 0.1862, 0.4684, 0.829], ["Be", 0.1945, 0.9565, 0.7789], ["O", 0.8507, 0.0027, 0.9144], ["Be", 0.6181, 0.6703, 0.7454], ["O", 0.4954, 0.6218, 0.9091], ["O", 0.7622, 0.6881, 0.9132], ["Be", 0.5425, 0.7649, 0.8884], ["O", 0.2111, 0.6197, 0.7523], ["Be", 0.1364, 0.0687, 0.6893], ["O", 0.6928, 0.8381, 0.6662], ["O", 0.2461, 0.2565, 0.8264], ["Be", 0.8023, 0.6146, 0.8461], ["Be", 0.4033, 0.0622, 0.8808], ["O", 0.057, 0.1059, 0.7749], ["O", 0.6477, 0.5445, 0.8636], ["O", 0.8645, 0.3563, 0.7149], ["Be", 0.3249, 0.1897, 0.7393], ["O", 0.6119, 0.5436, 0.7626], ["O", 0.8502, 0.6648, 0.9646], ["O", 0.3558, 0.8444, 0.7182], ["O", 0.1818, 0.4706, 0.9145], ["O", 0.282, 0.8062, 0.9187], ["O", 0.2912, 0.1515, 0.6685], ["O", 0.042, 0.8966, 0.9133], ["Be", 0.6133, 0.0466, 0.6919], ["O", 0.5534, 0.8839, 0.9133], ["Be", 0.9147, 0.755, 0.8982], ["Be", 0.9863, 0.0035, 0.928], ["Be", 0.87, 0.2734, 0.7914], ["O", 0.3316, 0.2845, 0.7682], ["O", 0.9946, 0.015, 0.6677], ["Be", 0.511, 0.858, 0.7359], ["O", 0.4817, 0.9862, 0.9613], ["O", 0.1938, 0.1879, 0.7179], ["Be", 0.0062, 0.0679, 0.8502], ["O", 0.1378, 0.1716, 0.9181], ["Be", 0.0185, 0.8247, 0.7359], ["Be", 0.2939, 0.6518, 0.8334], ["Be", 0.9627, 0.5708, 0.8823], ["O", 0.9362, 0.5294, 0.7687], ["O", 0.9213, 0.1232, 0.7207], ["Be", 0.5316, 0.8571, 0.8401], ["Be", 0.1936, 0.8858, 0.9276], ["Be", 0.6676, 0.5937, 0.7974], ["O", 0.5636, 0.1317, 0.7177], ["Ta", 0.8142, 0.9238, 0.7006], ["O", 0.6341, 0.3151, 0.9623], ["O", 0.179, 0.8251, 0.6675], ["O", 0.5049, 0.7256, 0.7531], ["Be", 0.9747, 0.9547, 0.793], ["Be", 0.7363, 0.8362, 0.8303], ["Be", 0.3392, 0.8307, 0.6803], ["Be", 0.0442, 0.0998, 0.7364], ["O", 0.5029, 0.5119, 0.9628], ["O", 0.1612, 0.6855, 0.8299], ["Be", 0.0724, 0.5134, 0.7676], ["O", 0.8404, 0.2459, 0.8247], ["O", 0.0276, 0.22, 0.8582], ["Be", 0.4147, 0.8416, 0.9402], ["Be", 0.0758, 0.5235, 0.8385], ["O", 0.0246, 0.0214, 0.964], ["Be", 0.199, 0.7208, 0.7291], ["O", 0.0033, 0.6056, 0.9159], ["O", 0.2328, 0.9732, 0.8132], ["O", 0.8023, 0.1559, 0.9581], ["O", 0.671, 0.7903, 0.9617], ["O", 0.0597, 0.7231, 0.7193], ["Be", 0.2522, 0.0945, 0.8378], ["Be", 0.3297, 0.5458, 0.8933], ["Be", 0.0938, 0.5377, 0.9294], ["O", 0.3573, 0.5118, 0.7829], ["Be", 0.8425, 0.4181, 0.6847], ["O", 0.9868, 0.5207, 0.6683], ["Ta", 0.4656, 0.3801, 0.8534], ["O", 0.3073, 0.0634, 0.9104], ["O", 0.1682, 0.3118, 0.9632], ["Be", 0.7547, 0.7147, 0.947], ["O", 0.3351, 0.6916, 0.6676], ["O", 0.0361, 0.3544, 0.7774], ["O", 0.0096, 0.947, 0.7193], ["O", 0.4907, 0.4908, 0.6675], ["O", 0.0201, 0.5197, 0.963], ["O", 0.9272, 0.6825, 0.8683], ["Be", 0.6155, 0.5683, 0.9004], ["Be", 0.8848, 0.2271, 0.7036], ["Be", 0.9271, 0.6546, 0.7858], ["O", 0.6472, 0.9505, 0.7143], ["O", 0.3361, 0.4927, 0.7225], ["O", 0.7711, 0.1574, 0.8773], ["O", 0.4267, 0.7671, 0.8115], ["O", 0.7467, 0.7672, 0.7259], ["O", 0.677, 0.3398, 0.6714], ["O", 0.9701, 0.4507, 0.8644], ["Be", 0.1731, 0.1665, 0.9537], ["O", 0.3256, 0.1761, 0.9637], ["Be", 0.0237, 0.7022, 0.683], ["O", 0.3271, 0.421, 0.8711], ["Be", 0.3147, 0.7951, 0.8855], ["Be", 0.1567, 0.3258, 0.9274], ["Be", 0.5614, 0.2596, 0.7], ["Be", 0.9198, 0.2811, 0.8584], ["Be", 0.1814, 0.3424, 0.8512], ["O", 0.3289, 0.9129, 0.8636], ["Ta", 0.3382, 0.3702, 0.6946], ["O", 0.876, 0.6878, 0.6694], ["Be", 0.989, 0.6517, 0.9499], ["O", 0.4593, 0.2997, 0.7157], ["O", 0.4879, 0.984, 0.6674], ["O", 0.5163, 0.3792, 0.9057], ["O", 0.8146, 0.6169, 0.8112], ["Be", 0.6326, 0.1258, 0.7502], ["O", 0.5225, 0.4354, 0.8128], ["O", 0.136, 0.815, 0.962], ["O", 0.5632, 0.1413, 0.9063], ["O", 0.4167, 0.1835, 0.8554], ["Be", 0.403, 0.9935, 0.7361], ["O", 0.3586, 0.6874, 0.8708]]}, "definitions": "The barrier for holes is the channel's valence edge less the insulator's, and that for electrons is the insulator's conduction edge less the channel's. By our own rule, the glass's valence edge passes over one filled level for every 20 anions, which in oxides usually puts it 0.2 to 0.7 eV under the highest, and with nitrogen can put it further. Its conduction edge passes over up to as many empty levels that are spread over fewer than ten atoms.", "run_times": ["r²SCAN and HSE06 on the channel's crystal (8 atoms): 8 s on 16 vCPUs (Intel Xeon).", "melt, quench and vibrations of the glass with PET-MAD, 6 runs (139 atoms): 3,179 to 5,063 s each on 4 vCPUs (AMD EPYC).", "r²SCAN relaxation of the glass in the DFT code, 6 runs (139 atoms): 66 to 471 s each on 16 vCPUs (AMD EPYC, Intel Xeon).", "levels of the glass in the DFT code, once with HSE06 and twice with dielectric-dependent PBE0, 6 runs (139 atoms): 142 to 279 s each on 16 vCPUs (AMD EPYC, Intel Xeon).", "melt and quench of the insulator on the channel with PET-MAD, 10 runs (309 atoms): 1,184 to 1,861 s each on 16 vCPUs (AMD EPYC, Intel Xeon).", "r²SCAN relaxation of the stack in the DFT code, 10 runs (405 atoms): 203 to 634 s each on 16 vCPUs (Intel Xeon)."]}